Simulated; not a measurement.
{"formula": "CuCoP2O7", "space_group": "P1", "property": "dielectric response", "method": {"name": "r²SCAN+U (U = 2.3 eV on Co) finite displacements for the vibrations and the Born charges, by forces and Berry phases, and HSE06 perturbation theory for the electronic permittivity, at 0 K, in its magnetic order", "program": "dft", "known_error": "In our tests of this method on magnetic insulators in which HSE06 gave a value, most of them with a U, the electronic permittivity was typically 5% from the measured one (12 crystals, whose mean errors reached 10%), and the static one typically 7% (15, many measured at room temperature, whose mean errors reached 21%)."}, "notes": ["Perturbation theory here doesn't take r²SCAN with spin, so the electronic permittivity is HSE06's, on the same structure.", "The indices and the reflectance, at normal incidence, hold well below the gap and above the vibrations, and the polarisability is by Clausius and Mossotti's relation. A single permittivity is a mean over directions, and the single index and the reflectance follow from the mean electronic permittivity. The principal indices are listed lowest first, and the birefringence is their spread.", "Tensors have x along a and y in the plane of a and b, and a Born tensor is that of the atom at its site's listed position, with a row for each direction of the field. An element's sites are numbered in the structure's order.", "The listed frequencies are harmonic, at Γ and transverse, with each degenerate set given once. Stability away from Γ wasn't calculated.", "The static permittivity is for a cell that keeps its shape, so it leaves out any part from a piezoelectric strain.", "The remaining notes are on the crystal's structure and ground state.", "r²SCAN binds monovalent Cu in oxides too weakly against divalent Cu and the metal, by about 0.1 eV for each Cu atom in our test against measurement. So it makes Cu₂O unstable against CuO and Cu, though the real one is stable.", "r²SCAN+U can choose the wrong magnetic order, or give one to a crystal that really has none.", "With a U, an order of the d orbitals can distort a crystal far more than it really does."], "caution": "Some of these results are doubtful; see the notes after them.", "values": {"static_permittivity": 10.3, "electronic_permittivity": 3.11, "ionic_permittivity": 7.24, "refractive_index": 1.76, "principal_refractive_indices": [1.708, 1.784, 1.794], "birefringence": 0.086, "reflectance_below_the_gap": 0.076, "electronic_polarisability_Å3_per_formula_unit": 11.9, "static_permittivity_tensor": [[13.6, -0.82, -3.7], [-0.82, 7.31, -0.04], [-3.7, -0.04, 10.1]], "electronic_permittivity_tensor": [[3.03, 0.09, 0.1], [0.09, 3.16, -0.07], [0.1, -0.07, 3.12]], "born_charges_e": [{"site": "Cu", "mean": 2.27, "tensor": [[2.11, 0.26, 0.14], [0.23, 2.39, -0.13], [0.09, -0.13, 2.32]]}, {"site": "Co", "mean": 2.4, "tensor": [[2.07, 0.06, 0.17], [0.01, 2.57, -0.19], [0.11, -0.13, 2.56]]}, {"site": "P1", "mean": 4.16, "tensor": [[4.31, -0.08, -0.06], [0.37, 4.29, 0.19], [-0.06, 0.17, 3.9]]}, {"site": "P2", "mean": 4.04, "tensor": [[4.27, 0.05, -0.06], [-0.11, 3.78, 0.06], [0.31, 0.1, 4.06]]}, {"site": "O1", "mean": -1.76, "tensor": [[-1.75, 0.59, -0.58], [0.47, -1.7, 0.48], [-0.49, 0.44, -1.84]]}, {"site": "O2", "mean": -1.77, "tensor": [[-1.61, -0.73, 0.41], [-0.82, -2.35, 0.46], [0.36, 0.34, -1.36]]}, {"site": "O3", "mean": -1.85, "tensor": [[-2.13, -0.45, -0.71], [-0.42, -1.52, -0.06], [-0.79, -0.24, -1.92]]}, {"site": "O4", "mean": -2.09, "tensor": [[-1.99, 0.81, 1.14], [0.83, -1.82, -1.09], [1.15, -1.08, -2.45]]}, {"site": "O5", "mean": -1.84, "tensor": [[-1.9, -0.62, -0.55], [-0.8, -1.86, -0.35], [-0.55, -0.17, -1.75]]}, {"site": "O6", "mean": -1.81, "tensor": [[-1.73, 0.7, -0.36], [0.67, -1.69, 0.4], [-0.47, 0.42, -2.02]]}, {"site": "O7", "mean": -1.75, "tensor": [[-1.65, -0.57, 0.46], [-0.42, -2.1, 0.23], [0.34, 0.28, -1.51]]}], "infrared_active_frequencies_cm-1": [58, 86, 130, 149, 156, 189, 196, 213, 270, 320, 350, 365, 372, 388, 406, 413, 466, 505, 519, 527, 565, 590, 714, 930, 1011, 1048, 1072, 1102, 1107, 1140], "permittivity_that_each_adds": [1.94, 1.21, 0.09, 0.99, 0.03, 0.22, 0.06, 0.14, 0.51, 0.15, 0.08, 0.1, 0.01, 0.04, 0.03, 0.09, 0.03, 0.06, 0.46, 0.06, 0.07, 0.07, 0.0, 0.14, 0.21, 0.02, 0.19, 0.09, 0.09, 0.08], "other_optical_frequencies_cm-1": [], "highest_polar_longitudinal_frequency_cm-1": 1237}, "structure": {"cell": {"a": 4.555, "b": 5.231, "c": 5.411, "alpha": 101.29, "beta": 100.87, "gamma": 101.12}, "sites": [["Cu", "1a", 0, 0, 0], ["Co", "1a", 0.9897, 0.6456, 0.4066], ["P", "1a", 0.4231, 0.5123, 0.895], ["P", "1a", 0.6038, 0.1, 0.4763], ["O", "1a", 0.2399, 0.6717, 0.7521], ["O", "1a", 0.243, 0.3541, 0.0467], ["O", "1a", 0.2905, 0.9322, 0.3093], ["O", "1a", 0.5323, 0.3089, 0.6952], ["O", "1a", 0.7277, 0.6955, 0.0681], ["O", "1a", 0.7874, 0.932, 0.6183], ["O", "1a", 0.7883, 0.2535, 0.3249]], "relaxed_in": "r²SCAN+U (U = 2.3 eV on Co)", "starting_structure": "a calculated one from the Materials Project"}, "ground_state": {"method": "r²SCAN+U", "program": "dft", "energy_above_hull_meV_per_atom": 25, "magnetic_order": "antiferromagnetic"}, "notes_on_the_results": {"notes": ["Of the 7.24 that the ions add to the mean permittivity, 1.94 comes from the vibration at 58 cm⁻¹ (kinetic energy 76% O and 17% Co), 1.21 from that at 86 cm⁻¹ (65% Cu and 25% O) and 0.99 from that at 149 cm⁻¹ (48% O and 38% Co). The polar vibrations' mean frequency, weighted by what each adds and taken over inverse squares, is 95 cm⁻¹.", "The lowest optical vibration's kinetic energy is 76% O and 17% Co, and the highest one's 59% O and 41% P.", "Where the gap without exact exchange is narrow or closed, as it is here, HSE06's electronic permittivity can be far off.", "For comparison, the crystal was relaxed again and calculated wholly in PBEsol, with a U of 3.32 eV on Co and 7 eV on Cu. Its volume there is the same. That gives a mean electronic permittivity of 3.81 and a static one of 11.4, with the lowest vibration at 57 cm⁻¹. That relaxation, and any run in PBEsol with phonons or Berry phases, count in this record's times, but not in its values.", "The remaining notes are on the crystal's structure and ground state.", "The crystal's relaxation began in space group C2 with 11 atoms in the primitive cell, and didn't keep that symmetry.", "The crystal lies 25 meV per atom above another structure of this formula, one built by analogy with a form of ZnCoP₂O₇, in space group P2_1/c.", "The crystal has moments on Cu, which has no U, and in our tests on such compounds the gap in r²SCAN+U was typically a third of HSE06's."]}, "run_times": {"this_property": ["r²SCAN+U finite-difference Γ-point phonons with their ground state (22 atoms, 112 k-points, spin-polarised): 4.5 h on 16 vCPUs (AMD EPYC).", "r²SCAN+U finite-difference Γ-point phonons with their ground state (22 atoms, 450 k-points, spin-polarised): 5.8 h on 32 vCPUs (AMD EPYC).", "r²SCAN+U single point with Berry-phase polarisation, 67 runs (22 atoms, 196 k-points, spin-polarised): 3.0 to 6.1 min each on 16 vCPUs (AMD EPYC), summing to 5.5 h.", "HSE06 single point (22 atoms, 40 k-points, spin-polarised): 15 min on 16 vCPUs (AMD EPYC).", "HSE06 DFPT permittivity and Born charges with their ground state (22 atoms, 40 k-points, spin-polarised): 44 min on 32 vCPUs (AMD EPYC).", "PBEsol+U single point, 4 runs (22 atoms, spin-polarised): from 16 s (24 k-points, light settings) to 38 s (48 k-points) on 4 vCPUs (AMD EPYC), summing to 1.9 min.", "PBEsol+U single point (22 atoms, 168 k-points, spin-polarised): 26 s on 16 vCPUs (AMD EPYC).", "PBEsol+U search for the lowest filling of the orbitals, 2 runs (22 atoms, 18 k-points, spin-polarised, light settings): 23 to 62 s each on 4 vCPUs (AMD EPYC).", "PBEsol+U relaxation (22 atoms, 48 k-points, spin-polarised, 8 steps): 27 s on 16 vCPUs (AMD EPYC).", "PBEsol+U single point with band energies, 3 runs (22 atoms, 168 k-points, spin-polarised): from 26 s (bands at 30 k-points) to 46 s (bands at 153 k-points) on 16 vCPUs (AMD EPYC), summing to 1.8 min.", "PBEsol+U DFPT Γ-point phonons, permittivity and Born charges with their ground state (22 atoms, 112 k-points, 128-point k-mesh for the field's response in a reduced basis, spin-polarised): 2.8 h on 16 vCPUs (AMD EPYC).", "Together these used 419 vCPU-hours."]}}